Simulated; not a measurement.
{"formula": "YMn7O12", "space_group": "Im-3", "property": "magnetocrystalline anisotropy and orbital moments", "method": {"name": "r²SCAN with spin–orbit coupling, by second variation with a local stand-in for r²SCAN's exchange–correlation kernel in the spins' response", "program": "dft", "known_error": "On 20 ferromagnetic metals in our tests, given their measured structures and orders, it had the measured easy direction for 15 and the anisotropy constant within a factor of two for 10, but another order can reverse its sign."}, "notes": ["These values belong to the calculated collinear order, which may well not be the real one, and another order would have others.", "The finest k-mesh has 216 points, with 119 empty bands and a smearing of 0.1 eV.", "By its cubic symmetry the crystal has no anisotropy of second order.", "An element's sites are numbered as they come in the structure.", "The remaining notes are on the crystal's structure and ground state.", "r²SCAN+U can choose the wrong magnetic order, or give one to a crystal that really has none."], "caution": "The crystal's structure or ground state is in some doubt; see the notes after the results.", "values": {"anisotropy_constant_MJ_per_m3": null}, "structure": {"cell": {"a": 7.433}, "sites": [["Y", "2a", 0, 0, 0], ["Mn", "6b", 0, 0.5, 0.5], ["Mn", "8c", 0.25, 0.25, 0.25], ["O", "24g", 0, 0.1734, 0.3047]], "relaxed_in": "r²SCAN+U (U = 1.7 eV on Mn)", "starting_structure": "a calculated one from the Open Quantum Materials Database"}, "ground_state": {"method": "r²SCAN+U", "program": "dft", "energy_above_hull_meV_per_atom": 48, "magnetic_order": "ferromagnetic", "kind_of_order_is_decided_in_this_method": false}, "notes_on_the_results": {"notes": ["None of the figures below is given as a value, since it is an oxide or a halide that comes out as a metal, which is often false and then spoils the anisotropy.", "Spin–orbit coupling is added to the collinear state by second variation. In r²SCAN the spin moments within atomic spheres are Mn1 3.44, Mn2 3.38, O 0.03 μB. This calculation leaves out the U, so its moments and gap differ from the ground state's. The net spin moment gives μ₀M = 1.59 T.", "Orbital moments within atomic spheres, in second variation, with the spins along a, and positive where parallel to the atom's spin: Mn1 −0.009; Mn2 −0.013 μB.", "The remaining notes are on the crystal's structure and ground state.", "The Mn ions lie on a symmetry axis and, by a rough count from the net moment, may have their d level partly filled, and no run started from a Jahn–Teller distortion that alternates from ion to ion. So r²SCAN+U could have missed a gap that needs such a distortion, or an order of the orbitals or charges.", "The crystal comes out as a metal with its U, which suits insulators: a U favours moments, and an order of charges or orbitals that would open a gap can be missed."]}, "run_times": {"this_property": ["r²SCAN single point with force-theorem magnetic anisotropy (20 atoms, 6×6×6 k-mesh, spin-polarised): 25 s on 16 vCPUs (AMD EPYC)."]}}